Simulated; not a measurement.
{"formula": "YAgAuZn", "space_group": "F-43m", "property": "plasma frequency and Fermi velocity", "method": {"name": "r²SCAN", "program": "The DFT code and BoltzTraP2 26.3.1", "known_error": "In our tests on 28 metals, its plasma frequencies missed the measured ones by 13% in the median and were mostly too high, most of all in the magnets Fe and FeSn, at 1.7 and 2.6 times the measured."}, "notes": ["BoltzTraP2 interpolated the bands from 220 irreducible k-points. The sums over the Fermi surface are at 300 K, without spin–orbit coupling. The plasma frequency is Drude's, unscreened. All electrons are taken to have one mean free path λ, which isn't calculated. Correlations that make electrons heavier are left out."], "structure": {"cell": {"a": 6.774}, "sites": [["Y", "4a", 0, 0, 0], ["Ag", "4c", 0.25, 0.25, 0.25], ["Au", "4d", 0.75, 0.75, 0.75], ["Zn", "4b", 0.5, 0.5, 0.5]], "relaxed_in": "r²SCAN", "starting_structure": "a calculated one from the Open Quantum Materials Database"}, "values": {"plasma_frequency_eV": 5.96, "rms_fermi_velocity_1e5_m_per_s": 7.04, "resistivity_times_mean_free_path_1e-16_ohm_m2": 10.4}, "ground_state": {"method": "r²SCAN", "program": "dft", "energy_above_hull_meV_per_atom": 108, "magnetic_order": "none"}, "notes_on_the_results": {"notes": ["On their own k-mesh, these sums have 0.53 states per eV and atom at the Fermi level."]}, "run_times": {"this_property": ["r²SCAN single point with band energies, 5 runs (4 atoms, 8×8×8 k-mesh): from 6 s (bands at 45 k-points) to 32 s (bands at 320 k-points) on 4 vCPUs (AMD EPYC), summing to 80 s.", "BoltzTraP2, band interpolation and Boltzmann transport, 3 runs (4 atoms, 4 bands): from 7 s (104 irreducible k-points) to 8 s (220 irreducible k-points) on 4 vCPUs (AMD EPYC), summing to 23 s.", "Together these used 6.9 vCPU-minutes."]}}